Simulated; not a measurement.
{"formula": "Cr2C", "space_group": "Pnnm", "property": "optical response and colour of a metal", "method": {"name": "r²SCAN", "program": "dft", "known_error": "In our tests on 21 metals, its reflectance near 633 nm missed the measured one by 4 percentage points in the median, but by 19 to 28 in copper, TiN and AuAl₂, and in an earlier test by 38 in VN."}, "notes": ["The spectrum is that of independent particles, without local fields or spin–orbit coupling. The free electrons' damping isn't calculated, but taken as 0.1 eV. The transitions between bands are smeared by 0.1 eV, and their lifetimes, which would smooth peaks and dips, are left out.", "A reflectance is a flat surface's at normal incidence, and the colour is that of its mirror reflection in daylight. They and ε are means over polarisations. The film is free-standing and has that mean ε, and the sunlight is AM1.5G. The sphere is far smaller than the wavelength, and a value for a range is a mean over photon energy. The dip is the lowest clear local minimum from 390 to 750 nm, and its place is only rough.", "These are the figures of the magnetic order that is given, and can change much with that order. The plasma energy and colour can be far off if the moments are false.", "The remaining notes are on the crystal's structure and ground state.", "r²SCAN puts the magnetic metals Cr, Fe and Co too low in energy beside many of their compounds, so one that has been made can seem unstable, most of all where that element is among its competing phases.", "r²SCAN can give a metal moments that are too large, or that the real one lacks, and can choose the wrong order."], "caution": "Some of these results are doubtful; see the notes after them.", "structure": {"cell": {"a": 4.53, "b": 4.77, "c": 2.941}, "sites": [["Cr", "4g", 0.2453, 0.3545, 0], ["C", "2a", 0, 0, 0]], "relaxed_in": "r²SCAN", "starting_structure": "a calculated one from the Alexandria database"}, "values": {"unscreened_plasma_energy_of_free_electrons_eV": null, "polarisation_of_plasmon_and_onset": "none, as they are those of the mean ε", "lowest_plasmon_eV": null, "interband_onset_eV": null, "reflectance_percent": {"450 nm": 47, "550 nm": 53, "633 nm": 61, "650 nm": 62}, "permittivity_at_633_nm": {"ε1": -3.2, "ε2": 29}, "dip_in_reflectance": {"wavelength_nm": 440, "reflectance_percent": 47}, "interband_ε2": {"0.5 eV": 16, "0.75 eV": 44, "1 eV": 48, "1.25 eV": 33, "1.5 eV": 31, "2 eV": 26, "3 eV": 19, "5 eV": 10}, "plasmonic_quality_−ε1/ε2_at_633_nm": 0.11, "colour_CIELAB": {"L*": 78, "a*": 4, "b*": 5, "C*": 6}, "sunlight_absorbed_by_an_opaque_piece_percent": 43, "daylight_through_a_10_nm_film_percent": 22, "width_of_hyperbolic_range_eV": 0.0, "absorption_of_a_small_sphere_in_water_um2_per_um3": {"400 to 700 nm": 12, "700 to 1350 nm": 3.3}, "mean_interband_ε2_from_800_to_2500_nm": 37}, "ground_state": {"method": "r²SCAN", "program": "dft", "energy_above_hull_meV_per_atom": 13, "magnetic_order": "antiferromagnetic"}, "notes_on_the_results": {"notes": ["In this method it is a semimetal, whose few free carriers depend on how the Fermi level is smeared. Their plasma energy comes out about 1.5 eV (1.8 along a, 0.8 along b and 1.6 along c), which is too rough to count as a value, and the plasmon gets none either.", "Up to 8 eV, the mean ε₂ of the transitions between bands has local peaks of 51 at 0.9 eV, 37 at 1.8 eV and 11 at 4.7 eV. It is already over 1 at 0.3 eV, the lowest energy that is looked at, so no onset is given.", "At 633 nm, by axis, ε is −13 + 35i along a, 3.0 + 29i along b and −0.06 + 22i along c. Depending on the polarisation, it reflects 69% along a, 58% along b and 56% along c, a contrast of 13 points.", "Between 0.5 and 5 eV, a small sphere of it in water absorbs with its most prominent peak at 4.28 eV, where its cross-section for each volume is 44 μm² per μm³ and ε is −3.6 + 9.4i for the polarisation that absorbs most. The sphere's plasmon needs ε₁ near −3.5 and a small ε₂.", "From 1.81 eV to 2.84 eV, ε₁ is negative for one polarisation and positive for another, and that is the widest of several such stretches. But to count as hyperbolic it has to be larger in size than ε₂ in both, and no such range is 0.05 eV wide. Within that stretch it comes nearest at 2.30 eV, where ε is −5.4 + 16i along a, 6.6 + 20i along b and 4.0 + 17i along c.", "The remaining notes are on the crystal's structure and ground state.", "Another structure of this formula, one built by analogy with a form of V₂C, in space group Pbcn, lies 8 meV per atom below the crystal."]}, "run_times": {"this_property": ["r²SCAN single point with independent-particle optics (6 atoms, 1,344 k-points, 42 empty bands, spin-polarised): 52 min on 4 vCPUs (AMD EPYC)."]}}